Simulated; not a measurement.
{"step": "Ru(C2H5)Cp(CO)2* + O* → Ru(C2H5)(CO)2* + cyclo[CH(O)CHCHCHCH]*", "abbreviations": {"Cp": "cyclopentadienyl, C5H5"}, "face": "Ru(10-15)", "about": "Part of a network of reactions for the thermal atomic layer deposition of Ru on itself. The slab was cut from the crystal at rev-vdW-DF2's lattice (a = 2.711, c = 4.276 Å), and is 7.2 Å thick, with its lowest 50% of atoms held. It has narrow (0001) terraces, between steps of both close-packed sorts. In rev-vdW-DF2's tests of this slab with Cl, CO and an adatom, a finer k-mesh than the energies' moved an energy of adsorption by up to 0.01 eV (0.6%), a wider cell (where the site was the same) by 0.01 eV (0.6%), and more held layers by 0.13 eV (7.0%), where the percentages are of those energies' mean size.", "method": "Plane-wave PAW DFT in our DFT code. rev-vdW-DF2 made the structures and vibrations, from starts that learned potentials proposed, and r²SCAN+rVV10, optB88-vdW and RPBE are single points on those structures. optB88-vdW is close kin to rev-vdW-DF2, so their agreement shows little, and RPBE has no dispersion, so it binds large fragments too weakly. A star marks what is adsorbed. Each fragment is alone in its cell on a clean face, where a film that grows is crowded and rough. Energies are electronic, with no zero-point energy unless they say so. The slab is Ru100, with its lowest 50 atoms held, in a cell of 1.69 nm² by 25 Å, with a dipole correction. Its k-mesh is 2×2 shifted for structures and 2×2 shifted for energies, which are extrapolated from a Gaussian smearing of 0.2 eV. Each energy had a search for lower electronic states. rev-vdW-DF2's also tested for a magnet, and the other methods have spin only where it found one. Wavenumbers are with the slab held still, so by the reduced mass the stretch of a bond to one of its atoms is too low, by up to about half where that atom is much the lighter. Reactants and products are each at their lowest found, and apart, from runs that aren't among those timed here. For a metal complex that any cycle doses, a whole silane, H2, O2, O3 and N2O, that is only among the forms in which it lands from the gas. Atoms count as bonded within 1.22 times the sum of their covalent radii plus 0.1 Å, and hollows of different stacking aren't told apart.", "search": "The learned potential PET-MAD began 64 scans, and refined the lowest, which it also tried at 24 other places. Another learned potential climbed from 32 copies of the lowest tops. DFT tried 1 of the lowest paths, and a lower one may exist. Moves between sites and conformers are taken to be faster than the step. One calculator jumped between all these structures, which is the likely cause of any warning on its trajectory's energy.", "known_errors": ["Against 15 barriers of small molecules on Ru, Rh, Ir and NiAl, derived from measurements (three are those of functionals that match molecular beams, one of them RPBE), the mean absolute error was 0.41 eV (46% of the mean size) in rev-vdW-DF2, 0.50 (55%) in r²SCAN+rVV10, 0.35 (39%) in optB88-vdW and 0.16 (18%) in RPBE. On average rev-vdW-DF2 put the 7 from the gas 0.56 eV (77%) too low, the 5 splittings on the surface 0.29 eV (31%) too low and the 3 recombinations 0.28 eV (22%) too high. In rev-vdW-DF2, 29 differences between them of over 0.2 eV (0.87 on average) were 58% off, and 86% had the right sign. So rev-vdW-DF2 missed our pass mark (0.2 eV and 25%, with differences under 50% off and 85% right in sign). RPBE met it. Trends between faces are barely tested. No measured case had a halogen, a precursor or a large ligand, or was on Mo or a silicide.", "In all 26 whole reactions that were checked against tabulated enthalpies (of metal halides, carbonyls and RuO₄), all four methods put the way from the gaseous precursor to the film too far uphill, by a mean 1.6 to 1.9 eV a molecule (47% to 57% of the mean size). Their spread doesn't show this error, and how it's shared among the steps is unknown.", "A random 162 steps were searched again on PET-MAD alone, about three times as hard and from another seed. In rev-vdW-DF2 its top was over 0.1 eV lower (about 14% of a typical barrier) in 24, and that much higher in 11. Only 10 of the lower ones were converged saddles that lead to the products, and those were at most 0.5 eV lower.", "As a test of the program alone, VASP made r²SCAN+rVV10 single points on the same structures for 1099 steps of smaller fragments without spin. Its barriers differed from our DFT code's by a mean 0.004 eV (0.6% of their mean size), and by at most 0.03."], "outcome": "The top is a saddle that was converged on DFT's forces, with a negative curvature along its mode. DFT relaxations from its two sides gave the structures before and after it. Those could stop at 0.05 eV/Å, so either may be a shelf and no true minimum. It's the highest point of a path of several stages, not all of which DFT followed. The saddle's mode hardly changes the reacting Ru–C or C–O distance, so it's mainly another motion, such as a turn, a slide or an approach to the slab.", "in_rev-vdW-DF2": {"apart": {"Ru(C2H5)Cp(CO)2*": "Ru to 4 Ru; C to 1 Ru (×4); O to 1 Ru (×2); C to 3 Ru", "O*": "O to 2 Ru", "Ru(C2H5)(CO)2*": "Ru to 5 Ru; C to 1 Ru (×3); O to 1 Ru", "cyclo[CH(O)CHCHCHCH]*": "O to 1 Ru; C to 1 Ru (×4)"}, "along_the_path": {"before": {"eV_against_the_top_on_the_structures_mesh": -0.41, "parting_Ru1–C15_Å": 2.23, "forming_C13–O23_Å": 1.41, "bonded": "Ru to 3 Ru; H to 1 Ru; C to 1 Ru (×2); C to 2 Ru (×2); O to 2 Ru; O to 1 Ru"}, "top": {"eV_against_the_top_on_the_structures_mesh": 0.0, "parting_Ru1–C15_Å": 2.41, "forming_C13–O23_Å": 1.43, "bonded": "Ru to 5 Ru; C to 1 Ru (×2); C to 2 Ru; O to 1 Ru (×2); C to 3 Ru"}, "after": {"eV_against_the_top_on_the_structures_mesh": -0.83, "parting_Ru1–C15_Å": 3.05, "forming_C13–O23_Å": 1.49, "bonded": "Ru to 5 Ru; C to 1 Ru (×4); C to 2 Ru (×2); O to 1 Ru; O to 3 Ru"}}, "at_the_top": {"bonds_to_the_slab_Å": {"Ru1–Ru(s)": [2.68, 2.7, 2.85, 2.88, 2.91], "C9–Ru(s)": [2.19], "C11–Ru(s)": [2.35], "C19–Ru(s)": [2.03, 2.16], "O20–Ru(s)": [2.28], "C21–Ru(s)": [1.96, 2.19, 2.54], "O23–Ru(s)": [2.03]}, "own_bonds_Å": {"Ru1–C2": 2.18, "C2–C5": 1.52, "C9–C11": 1.46, "C11–C13": 1.54, "Ru1–C15": 2.41, "C13–C15": 1.54, "C9–C17": 1.45, "C15–C17": 1.41, "Ru1–C19": 2.01, "C19–O20": 1.27, "Ru1–C21": 2.37, "Ru1–O22": 2.19, "C21–O22": 1.23, "C13–O23": 1.43}, "bader_charge_e": -1.67, "bader_charges_e": {"Ru1": 0.57, "C2": -0.13, "C5": 0.02, "C9": -0.14, "C11": -0.18, "C13": 0.5, "C15": -0.14, "C17": -0.08, "C19": 0.38, "O20": -1.1, "C21": 0.46, "O22": -1.09, "O23": -1.0}, "work_function_eV": {"clean": 4.87, "with_it": 4.45}, "d_band_centre_of_the_bonded_atoms_when_clean_eV": -1.46, "largest_move_of_a_slab_atom_Å": 0.14, "wavenumbers_cm-1": "125i 53 71 94 99 120 130 156 164 167 193 208 237 239 256 261 266 303 311 325 361 411 413 425 431 440 512 536 553 650 672 719 743 785 809 854 901 915 937 947 970 993 998 1020 1054 1133 1160 1207 1227 1234 1272 1297 1311 1318 1382 1386 1409 1416 1497 2751 2817 2911 2925 2958 2991 3009 3076 3101 3137", "structure_Å": "Ru1 0.00 0.00 0.98; C2 -0.54 -1.25 2.68; H3 -0.40 -0.54 3.51; H4 0.20 -2.05 2.77; C5 -1.94 -1.83 2.76; H6 -2.73 -1.06 2.67; H7 -2.09 -2.34 3.73; H8 -2.11 -2.60 1.98; C9 3.34 0.46 1.86; H10 4.22 -0.14 2.09; C11 3.41 1.86 1.45; H12 4.39 2.36 1.51; C13 2.20 2.55 2.11; H14 2.54 3.03 3.06; C15 1.27 1.39 2.49; H16 0.44 1.56 3.17; C17 2.06 0.22 2.49; H18 1.84 -0.70 3.03; C19 1.10 -1.59 0.44; O20 1.71 -2.59 0.95; C21 -2.20 0.81 0.65; O22 -1.73 1.08 1.76; O23 1.60 3.57 1.31; Ru(s) -0.89 1.27 -1.48; Ru(s) 0.44 -1.14 -1.43; Ru(s) -2.17 -0.96 -0.65; Ru(s) 1.00 2.38 -0.22; Ru(s) 2.45 0.00 -0.09; Ru(s) 3.64 2.22 -0.86; Ru(s) 3.71 -2.41 -0.12; Ru(s) -3.49 1.40 -0.71"}}, "notes": ["Whatever has over nine atoms other than H is in a wider cell than the rest. Each energy is taken against its own cell's clean slab."], "run_times": ["a search for a fragment's poses with the learned potential PET-MAD (122 atoms): 2,779 s on 16 vCPUs (AMD EPYC).", "a search for a step's saddles with the learned potential PET-MAD (123 atoms): 8,285 s on 16 vCPUs (Intel Xeon).", "rev-vdW-DF2 search for a saddle and its ends in our DFT code, with the learned potential PET-MAD choosing the steps (123 atoms): 2,187 s on 16 vCPUs (Intel Xeon).", "rev-vdW-DF2 relaxation of a slab in our DFT code (100 atoms): 60 s on 16 vCPUs (AMD EPYC).", "rev-vdW-DF2 single point on a slab in our DFT code, with a search for lower electronic states, 3 runs (100 to 123 atoms): 44 to 727 s each on 16 vCPUs (AMD EPYC).", "r²SCAN+rVV10 single point on a slab in our DFT code, with a search for lower electronic states, 2 runs (100 to 123 atoms): 226 to 690 s each on 16 vCPUs (AMD EPYC, Intel Xeon).", "optB88-vdW single point on a slab in our DFT code, with a search for lower electronic states, 2 runs (100 to 123 atoms): 54 to 81 s each on 16 vCPUs (AMD EPYC).", "RPBE single point on a slab in our DFT code, with a search for lower electronic states, 2 runs (100 to 123 atoms): 59 to 66 s each on 16 vCPUs (AMD EPYC, Intel Xeon).", "searches for saddles and their ends with a learned potential, and not DFT (123 atoms): 35 s on one shared H100.", "rev-vdW-DF2 force constants of an adsorbate by finite differences in our DFT code, 4 runs (123 atoms): 1,438 to 3,390 s each on 16 vCPUs (AMD EPYC, Intel Xeon)."]}